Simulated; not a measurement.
{"formula": "Sr2Pt3AuSn4", "space_group": "P-4m2", "property": "orbital make-up of the electronic states", "method": {"name": "r²SCAN, with Löwdin's projections of the states", "program": "our DFT code", "known_error": "In our tests on 61 crystals, our DFT code and VASP agreed within 0.05 eV on a centre and 1 point on a share nine times in ten, but another choice of orbitals often changes a share by 10 to 60% of itself, and typically moves a centre by 0.1 eV, or by 0.3 for an early metal's d and 0.7 for a metal's p."}, "notes": ["Our DFT code projects the states on free atoms' orbitals, made orthogonal by Löwdin's method, and our own script averages over energy, so counts and shares are approximate.", "A shell's centre is the mean energy of the middle 80% of its filled states, over all its element's atoms, and its marks are the means around their 10% and 90% points. Its count includes its share of the bonds, so a formally empty shell has one too.", "Energies are from the Fermi level, and states are counted down to −12 eV, or −17 for Sn 5s and Sn 5p. A shell may have gaps between its marks, so its centre is a mean and needn't be a level. Weight in a distant band can pull a mark far out, and the centre too.", "Densities of states are of both spins, and are converged to about 5%, except beside narrow peaks and in dips. Those at the Fermi level are averaged over about 0.1 eV, so beside a steep edge they take in its tail.", "The rest of the states lies in shells that aren't named, such as most elements' outer s, or in no orbital, as between the atoms. Most metals' empty p shells aren't projected on, so their neighbours' counts and shares take in part of that weight.", "The empty d shell of Sr is projected on for the shares, and not for the counts.", "The d shell of Sr is wide enough to take in part of the neighbours' states, so its weight at the Fermi level can be too high.", "These states are calculated without spin–orbit coupling, which would split Au 5d, Pt 5d and Sn 5p."], "values": {"filled_shells": {"Pt 5d": {"electrons_per_atom": 9.2, "centre_eV": -3.41, "lower_mark_eV": -4.9, "upper_mark_eV": -1.8}, "Au 5d": {"electrons_per_atom": 9.7, "centre_eV": -5.1, "lower_mark_eV": -6.0, "upper_mark_eV": -3.6}, "Sn 5s": {"electrons_per_atom": 1.5, "centre_eV": -7.72, "lower_mark_eV": -9.8, "upper_mark_eV": -2.0}, "Sn 5p": {"electrons_per_atom": 3.0, "centre_eV": -3.24, "lower_mark_eV": -6.3, "upper_mark_eV": -0.5}}, "states_at_the_fermi_level_per_eV_per_atom": 0.4, "mean_states_per_eV_per_atom_in_ranges_from_the_fermi_level": {"−1.5 to 0 eV": 0.48, "−0.3 to 0 eV": 0.42, "0 to 0.3 eV": 0.4, "0 to 1.5 eV": 0.37}, "shares_at_the_fermi_level_percent": {"Sn 5p": 45, "Sr 4d": 21, "Pt 5d": 18, "Sn 5s": 4, "Au 5d": 3, "the rest": 9}, "states_at_the_fermi_level_per_eV_per_atom_of_its_element": {"Sr 4d": 0.42, "Pt 5d": 0.24, "Au 5d": 0.11, "Sn 5s": 0.039, "Sn 5p": 0.45}}, "structure": {"cell": {"a": 4.706, "c": 10.65}, "sites": [["Sr", "2g", 0, 0.5, 0.2452], ["Pt", "1a", 0, 0, 0], ["Pt", "2g", 0, 0.5, 0.6231], ["Au", "1b", 0.5, 0.5, 0], ["Sn", "1c", 0.5, 0.5, 0.5], ["Sn", "1d", 0, 0, 0.5], ["Sn", "2g", 0, 0.5, 0.8715]], "relaxed_in": "r²SCAN", "starting_structure": "a calculated one from the Alexandria database"}, "ground_state": {"method": "r²SCAN", "program": "our DFT code", "energy_above_hull_meV_per_atom": 13, "magnetic_order": "none"}, "notes_on_the_results": {"notes": ["Within 1.5 eV of the Fermi level the density of states, per eV and atom and averaged over about 0.1 eV, is highest (0.52) at −1.25 eV. Within 1.5 eV of the Fermi level it is lowest (0.27) at the upper end of that range."]}, "run_times": {"this_property": ["Our DFT code, r²SCAN single point with density of states, 2 runs (10 atoms, 256 k-points, 1,372-point k-mesh for the density of states): 38 to 40 s each on 16 vCPUs (AMD EPYC).", "Of these, the runs added for the analysis of the shells (methods run: r²SCAN) used 10 vCPU-minutes.", "Of these, the runs added for the analysis of the Fermi level (methods run: r²SCAN) used 11 vCPU-minutes.", "A calculation may also rest on runs that weren't added for it."]}}